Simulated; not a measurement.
{"formula": "SrHgGeSe4", "space_group": "Ama2", "property": "surface energy and band edges", "of": {"face": "(0 1 0)", "termination": "half a plane of Sr, with Se at 0.69 Å beneath it as cut"}, "method": {"name": "r²SCAN+rVV10 on a slab", "program": "dft"}, "notes": ["The cut leaves half of one plane on each side, and a face that ends in a whole plane can have very different values.", "The cut breaks 11.0 Sr–Se (3.16 to 3.30 Å) and 2.8 Hg–Se (2.83 Å) bonds per nm², for the two new faces together.", "The slab is bare and stoichiometric. A learned potential (PET-OMat) chose its cut and starting positions, from which r²SCAN+rVV10 relaxed it.", "The values leave out spin–orbit coupling.", "The remaining notes are on the crystal's structure and ground state.", "The gap in r²SCAN+rVV10 is typically 20 to 30% too narrow, by our tests."], "caution": "Some of these results are doubtful; see the notes after them.", "values": {"surface_energy_J_per_m2": null, "ionisation_energy_eV": null, "electron_affinity_eV": null}, "structure": {"cell": {"a": 10.827, "b": 10.739, "c": 6.687}, "sites": [["Sr", "4a", 0, 0, 0], ["Hg", "4b", 0.25, 0.1675, 0.4406], ["Ge", "4b", 0.25, 0.2821, 0.9834], ["Se", "4b", 0.25, 0.0896, 0.8022], ["Se", "4b", 0.25, 0.4357, 0.7379], ["Se", "8c", 0.0755, 0.2709, 0.1973]], "relaxed_in": "r²SCAN+rVV10", "starting_structure": "a measured one from the Crystallography Open Database", "slab": {"atoms": 28, "thickness_A": 10.7, "surface_cell": {"a": 6.69, "b": 10.83, "gamma": 90.0}}}, "ground_state": {"method": "r²SCAN+rVV10", "program": "dft", "energy_above_hull_meV_per_atom": 0, "magnetic_order": "none"}, "notes_on_the_results": {"notes": ["More than 3.5 Å below the face, neighbouring atoms move 0.6 Å against each other as the slab relaxes, so it may no longer be a piece of this crystal. So its figures are unreliable, and none is given as a value."], "on_the_method": {"known_error": "None applies, since it gives no value."}}, "run_times": {"this_property": ["The learned potential PET-OMat, first guess at the structure, which DFT may not use (14 atoms): 10 s on 4 vCPUs (AMD EPYC).", "The learned potential PET-OMat, screening and relaxations of candidate slabs, 3 runs (at most 128 atoms): from 61 s (1 face) to 6.6 min (13 faces) on 16 vCPUs (AMD EPYC), summing to 8.8 min.", "r²SCAN+rVV10 relaxation in a fixed cell, 5 runs (6 k-points, cell with vacuum): from 51 s (28 atoms, 7 steps) to 2.9 min (70 atoms, 7 steps) on 16 vCPUs (Intel Xeon), summing to 10 min.", "r²SCAN+rVV10 single point, 5 runs (6 k-points, cell with vacuum): from 18 s (28 atoms) to 79 s (70 atoms) on 16 vCPUs (Intel Xeon), summing to 3.3 min.", "r²SCAN+rVV10 single point, 5 runs: from 28 s (14 atoms, 30 k-points) to 56 s (28 atoms, 18 k-points) on 4 vCPUs (Intel Xeon), summing to 3.7 min.", "r²SCAN+rVV10 single point with band energies, 2 runs (6 k-points, bands at 14 k-points, cell with vacuum): 2.6 min (56 atoms) and 5.4 min (70 atoms) on 16 vCPUs (Intel Xeon).", "r²SCAN+rVV10 single point with band energies, 2 runs (14 atoms, bands at 1 k-point): 18 s (18 k-points) and 32 s (63 k-points) on 4 vCPUs (Intel Xeon).", "HSE06 single point with band energies (14 atoms, 63 k-points, bands at 2 k-points): 74 s on 16 vCPUs (Intel Xeon).", "HSE06 single point, 2 runs (cell with vacuum): 88 s (28 atoms, 4 k-points) and 2.1 min (42 atoms, 2 k-points) on 16 vCPUs (Intel Xeon).", "Together these used 9.7 vCPU-hours.", "These runs were for 3 cuts of its faces together."]}}